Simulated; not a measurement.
{"material": "amorphous SiO₂/largely crystalline HfO₂ with an oxide layer of 75% C and 25% Dy", "family": "dipole layers between amorphous silica and largely crystalline hafnia", "design": {"dopant": "Dy", "codopant": "C", "share": 75}, "added_cations_1e14_per_cm2": {"C": 5.44, "Dy": 1.81}, "method": "Learned potentials made this structure. NEP89 quenched the two films, and PET-MAD relaxed them, and then, with every mass set to 25 u, melted the middle of the stack at 5000 K, held it at 3200 K for 4.5 ps, cooled it to 1400 K in 9 ps and then to 100 K, and relaxed it. r²SCAN in our DFT code at 500 eV (PAW, Γ point, dipole correction) then relaxed it for up to 12 steps, towards 0.12 eV/Å. Atoms tagged 0 stayed where the potentials put them, and those tagged 2 moved as one body. The undoped stacks' and crystalline oxides' values were calculated beforehand in our DFT code, with the same PAW files. A threshold shift is the vacuum step of a blank, which is the same stack with a layer of HfO₂, less this stack's. The learned potential is poor for open 4f shells, so it melted Y in place of Dy, and only the DFT relaxation tells the two apart. There Dy is trivalent, with its 4f electrons held in the core, so their levels are left out of the gap. In trials with C alone, no chain of bonds joined the silica to the hafnia in 12 of 16 cells. The shift of such a cell is that of two separate faces with the oxide between them, and not of a bonded gate stack. About half of the carbon was free CO₂.", "check_against_measurements": "This method missed its check: for six elements, differences between mean shifts were 0.32 V off, where 0.25 was allowed and predicting no change gives 0.44. That supports a large change's direction, and not its size. The other quantities are unchecked. No measured shift was compared for C. Measured with Dy alone, in other stacks: about −0.25 V from a 1 nm cap, of which an unknown share reached the interface (Van Elshocht et al., Journal of Vacuum Science and Technology B 27, 209, 2009).", "limits": "There is no silicon channel, gate metal or fixed charge, and the layer was put at the interface by hand. The potentials have no explicit long-range electrostatics. PET-MAD's energies favour large dipoles more than r²SCAN's do, so it probably exaggerates differences between layers. The slab's free faces can set its gap. The melt's height is fixed by an assumed volume for each oxide, which the added thickness mostly repeats.", "note": "This is one small glass. Its step scatters from glass to glass by 0.6 to 1.2 V, depending on the layer, so only the mean of many is a prediction. A state's shares are as our DFT code divides it among the atoms, and another division would give other shares.", "caution": "Some of these results are doubtful; see the notes after them.", "zero_of_the_shifts": "The blank only adds HfO₂ to HfO₂, which should shift nothing, yet its vacuum step lies 0.26 ± 0.05 V from that of the stack with no layer, for an unknown cause. So the zero of these shifts is unsure by about that much, and those from the blank were mostly more negative than the measured ones.", "r2SCAN": {"vacuum_step_hafnia_less_silica_eV": -1.313, "slab_gap_eV": 4.453, "highest_filled_state_shares": {"O": 0.94, "Si": 0.01, "Hf": 0.03, "C": 0.0, "Dy": 0.02}, "lowest_empty_state_shares": {"O": 0.4, "Si": 0.0, "Hf": 0.6, "C": 0.0, "Dy": 0.0}, "threshold_shift_V": -0.246, "largest_force_left_eV_per_angstrom": 0.616, "dopants": {"C": {"effective_coordination_number": 2.16, "oxygen_bond_angstrom": 1.18, "share_of_its_oxygens_on_Si": 0.08, "share_of_its_oxygens_on_Hf": 0.31}, "Dy": {"effective_coordination_number": 4.82, "oxygen_bond_angstrom": 2.234, "share_of_its_oxygens_on_Si": 0.3, "share_of_its_oxygens_on_Hf": 0.4}}, "Si_O_Si_bridges": 46, "oxygens_on_one_Si": 4, "O_O_bonds": 0}, "structure_from_the_learned_potentials": {"cell_angstrom": [10.5, 10.5, 30.0], "elements": "O O Si O O O O Si Si O O Si O O O Si O O Si Si Si O O Si O O O Si O O Si Si O O O O O Si Si O O O Si Si O O Si O O Si O O O O O O O O O Si O Si Si O O O O Si Si O O Si O Hf O Hf O Hf Hf O O Hf Hf O O O O Hf O O O O O O O Hf O Hf O Hf O Hf O O Hf O O Hf O O O Hf O Hf O O O O O Hf O O O Hf O O O O Hf Hf O Hf Hf Hf O O O Hf O O O O O Hf O C O C C O Dy O O C C O O O O O O Dy O O O C O", "tags": "01110100010100111001001000001100110001001010111011101010000110101111011111221112112122221122211211111212211122222222111112111212122112122221122211111111111111111111111", "positions_angstrom": [[2.293, 9.936, 7.179], [7.917, 0.554, 9.869], [4.416, 7.62, 11.539], [2.914, 4.71, 11.146], [10.026, 10.475, 7.384], [9.286, 6.139, 12.079], [7.614, 9.796, 6.075], [3.198, 8.731, 6.584], [0.568, 2.601, 8.652], [3.676, 1.18, 12.411], [9.346, 1.275, 5.287], [3.154, 10.156, 12.585], [1.461, 1.271, 8.66], [9.196, 4.045, 5.418], [5.611, 2.983, 11.962], [6.684, 6.346, 9.746], [0.214, 0.86, 15.415], [6.15, 9.936, 8.231], [1.002, 10.329, 8.078], [6.992, 3.832, 11.745], [3.392, 6.002, 7.461], [3.493, 7.612, 7.737], [7.426, 4.661, 13.083], [0.441, 7.893, 5.784], [5.853, 1.203, 6.269], [0.282, 7.858, 7.426], [1.754, 5.787, 7.527], [6.083, 5.442, 6.726], [8.126, 7.099, 9.906], [5.405, 0.592, 10.656], [0.398, 6.431, 8.236], [9.341, 2.633, 6.208], [6.776, 4.89, 10.506], [3.772, 2.597, 10.091], [2.081, 8.043, 5.512], [0.166, 2.857, 7.11], [4.703, 9.292, 6.103], [3.051, 3.992, 9.7], [6.062, 10.117, 6.614], [10.09, 9.16, 5.203], [4.36, 6.41, 12.672], [6.029, 2.026, 8.73], [2.828, 6.003, 12.108], [9.2, 10.286, 5.979], [0.785, 9.503, 9.455], [1.524, 3.755, 9.224], [0.389, 9.792, 10.994], [9.614, 5.577, 7.64], [8.496, 2.808, 15.254], [4.618, 1.885, 11.275], [9.724, 2.522, 9.52], [6.267, 6.156, 8.169], [1.767, 5.977, 13.296], [4.55, 5.86, 6.259], [1.76, 9.932, 11.833], [10.116, 6.56, 5.272], [7.469, 5.895, 5.953], [5.995, 3.833, 6.73], [8.076, 2.392, 7.187], [6.381, 0.577, 9.378], [4.327, 9.116, 12.158], [9.087, 5.544, 6.064], [8.934, 1.606, 10.577], [3.85, 4.76, 8.43], [9.938, 8.538, 11.388], [2.868, 3.036, 17.015], [2.875, 7.278, 11.026], [9.495, 7.095, 10.796], [6.465, 2.39, 7.212], [8.126, 2.673, 11.494], [0.206, 6.548, 9.823], [8.314, 6.024, 13.399], [6.59, 7.029, 20.379], [8.188, 0.514, 20.618], [4.659, 0.47, 22.788], [8.151, 1.732, 24.366], [9.749, 3.446, 17.09], [1.156, 5.954, 20.561], [2.894, 3.236, 19.566], [6.397, 2.883, 24.795], [6.376, 4.551, 21.133], [6.212, 8.64, 19.12], [9.897, 4.317, 23.264], [9.959, 9.806, 21.087], [4.658, 5.72, 22.782], [9.904, 0.441, 24.741], [1.147, 0.475, 22.783], [4.653, 6.979, 24.364], [9.88, 1.818, 20.962], [9.723, 7.01, 20.278], [9.906, 8.132, 24.794], [8.154, 8.448, 22.98], [4.656, 8.446, 22.975], [6.38, 9.813, 21.05], [1.359, 7.297, 18.999], [4.652, 1.732, 24.367], [6.429, 1.812, 20.943], [4.664, 5.966, 20.577], [9.828, 7.917, 17.056], [6.4, 3.213, 19.534], [5.266, 1.882, 15.407], [1.148, 1.732, 24.365], [4.507, 7.355, 19.057], [1.148, 3.199, 22.974], [1.15, 6.983, 24.36], [2.879, 9.804, 21.132], [2.536, 8.231, 15.658], [9.892, 3.21, 19.536], [6.407, 0.441, 24.738], [4.651, 3.194, 22.972], [2.9, 5.69, 24.726], [9.904, 9.569, 23.267], [8.146, 5.725, 22.783], [2.899, 4.313, 23.261], [8.148, 3.198, 22.976], [1.142, 5.723, 22.78], [8.862, 10.018, 15.053], [2.885, 1.815, 20.969], [4.554, 9.874, 19.119], [10.107, 8.523, 18.932], [2.891, 4.566, 21.105], [2.901, 8.13, 24.792], [8.165, 2.001, 19.118], [4.668, 0.695, 20.671], [1.162, 4.529, 19.16], [6.402, 5.69, 24.74], [2.878, 9.92, 14.222], [6.401, 8.131, 24.797], [2.905, 8.528, 19.539], [6.406, 9.565, 23.269], [8.159, 0.474, 22.785], [1.107, 0.648, 20.653], [8.149, 5.817, 20.694], [6.4, 4.316, 23.266], [1.206, 9.818, 19.064], [9.898, 2.884, 24.794], [2.901, 0.44, 24.734], [8.152, 6.98, 24.368], [2.9, 2.881, 24.792], [4.641, 4.548, 19.179], [2.9, 7.071, 20.976], [1.153, 8.449, 22.97], [9.897, 5.691, 24.736], [2.904, 9.565, 23.267], [0.918, 8.795, 14.274], [5.793, 2.446, 16.257], [9.924, 4.556, 21.125], [2.148, 3.63, 16.333], [9.818, 0.163, 15.216], [7.432, 7.305, 13.768], [7.994, 7.746, 15.83], [8.23, 9.503, 19.174], [5.592, 7.342, 10.463], [4.977, 5.804, 16.035], [2.101, 8.969, 14.739], [1.125, 2.085, 19.141], [1.428, 4.226, 15.652], [3.827, 5.704, 16.032], [6.33, 3.049, 17.1], [6.135, 5.834, 16.04], [4.643, 2.104, 19.156], [0.835, 6.69, 15.058], [9.296, 5.933, 14.75], [10.039, 0.661, 11.314], [8.127, 4.526, 19.182], [9.109, 3.138, 16.17], [6.617, 8.338, 17.264]]}, "structure_after_r2SCAN": {"cell_angstrom": [10.5, 10.5, 30.0], "elements": "O O Si O O O O Si Si O O Si O O O Si O O Si Si Si O O Si O O O Si O O Si Si O O O O O Si Si O O O Si Si O O Si O O Si O O O O O O O O O Si O Si Si O O O O Si Si O O Si O Hf O Hf O Hf Hf O O Hf Hf O O O O Hf O O O O O O O Hf O Hf O Hf O Hf O O Hf O O Hf O O O Hf O Hf O O O O O Hf O O O Hf O O O O Hf Hf O Hf Hf Hf O O O Hf O O O O O Hf O C O C C O Dy O O C C O O O O O O Dy O O O C O", "tags": "01110100010100111001001000001100110001001010111011101010000110101111011111221112112122221122211211111212211122222222111112111212122112122221122211111111111111111111111", "positions_angstrom": [[2.293, 9.936, 7.179], [7.914, 0.476, 9.826], [4.458, 7.602, 11.493], [2.883, 4.735, 11.14], [10.026, 10.475, 7.384], [9.387, 5.83, 11.866], [7.614, 9.796, 6.075], [3.198, 8.731, 6.584], [0.568, 2.601, 8.652], [3.588, 1.144, 12.341], [9.346, 1.275, 5.287], [3.158, 10.093, 12.553], [1.461, 1.271, 8.66], [9.196, 4.045, 5.418], [5.549, 2.933, 11.929], [6.71, 6.308, 9.733], [0.488, 0.985, 14.313], [6.15, 9.936, 8.231], [1.002, 10.329, 8.078], [6.944, 3.736, 11.653], [3.392, 6.002, 7.461], [3.493, 7.612, 7.737], [7.415, 4.509, 12.993], [0.441, 7.893, 5.784], [5.853, 1.203, 6.269], [0.282, 7.858, 7.426], [1.754, 5.787, 7.527], [6.083, 5.442, 6.726], [8.172, 7.021, 9.866], [5.378, 0.576, 10.628], [0.398, 6.431, 8.236], [9.341, 2.633, 6.208], [6.75, 4.823, 10.442], [3.724, 2.596, 10.062], [2.081, 8.043, 5.512], [0.166, 2.857, 7.11], [4.703, 9.292, 6.103], [3.024, 4.012, 9.698], [6.062, 10.117, 6.614], [10.09, 9.16, 5.203], [4.327, 6.423, 12.636], [6.029, 2.026, 8.73], [2.778, 6.075, 12.06], [9.2, 10.286, 5.979], [0.786, 9.483, 9.449], [1.496, 3.77, 9.227], [0.382, 9.69, 10.99], [9.614, 5.577, 7.64], [8.314, 2.3, 14.337], [4.556, 1.852, 11.227], [9.735, 2.458, 9.527], [6.267, 6.156, 8.169], [1.692, 6.18, 13.206], [4.55, 5.86, 6.259], [1.73, 9.835, 11.872], [10.116, 6.56, 5.272], [7.469, 5.895, 5.953], [5.995, 3.833, 6.73], [8.076, 2.392, 7.187], [6.372, 0.569, 9.367], [4.36, 9.107, 12.101], [9.087, 5.544, 6.064], [8.927, 1.518, 10.539], [3.85, 4.76, 8.43], [9.954, 8.417, 11.404], [2.791, 2.711, 15.92], [2.939, 7.294, 10.911], [9.533, 6.977, 10.76], [6.465, 2.39, 7.212], [8.055, 2.563, 11.407], [0.29, 6.544, 9.81], [8.34, 5.851, 13.127], [6.493, 6.658, 19.267], [8.032, 0.198, 19.529], [4.535, 0.082, 21.667], [8.027, 1.343, 23.246], [9.631, 3.081, 16.068], [1.039, 5.566, 19.422], [2.79, 2.873, 18.428], [6.273, 2.494, 23.675], [6.26, 4.183, 20.018], [6.055, 8.311, 18.061], [9.773, 3.929, 22.144], [9.839, 9.43, 19.991], [4.534, 5.331, 21.662], [9.78, 0.053, 23.62], [1.024, 0.087, 21.663], [4.529, 6.591, 23.243], [9.752, 1.431, 19.846], [9.636, 6.625, 19.288], [9.782, 7.744, 23.673], [8.03, 8.059, 21.86], [4.532, 8.058, 21.855], [6.22, 9.449, 19.952], [1.148, 6.888, 17.734], [4.528, 1.343, 23.246], [6.305, 1.456, 19.836], [4.532, 5.613, 19.452], [9.749, 7.934, 16.199], [6.278, 2.858, 18.422], [5.384, 1.13, 14.579], [1.024, 1.344, 23.245], [4.429, 6.994, 17.94], [1.024, 2.811, 21.853], [1.026, 6.594, 23.24], [2.771, 9.422, 19.971], [2.636, 8.332, 15.84], [9.767, 2.827, 18.431], [6.284, 0.053, 23.618], [4.527, 2.805, 21.851], [2.776, 5.302, 23.605], [9.78, 9.181, 22.147], [8.023, 5.337, 21.663], [2.775, 3.924, 22.141], [8.024, 2.81, 21.855], [1.018, 5.334, 21.66], [9.163, 10.065, 14.126], [2.772, 1.475, 19.867], [4.423, 9.536, 18.004], [9.953, 8.271, 18.124], [2.763, 4.207, 19.976], [2.777, 7.741, 23.671], [8.032, 1.632, 17.99], [4.522, 0.322, 19.567], [1.054, 4.175, 17.999], [6.278, 5.302, 23.619], [3.024, 9.841, 14.207], [6.277, 7.743, 23.677], [2.786, 8.189, 18.232], [6.283, 9.177, 22.149], [8.035, 0.086, 21.664], [1.027, 0.309, 19.564], [8.023, 5.431, 19.589], [6.276, 3.928, 22.146], [1.076, 9.475, 18.011], [9.775, 2.495, 23.673], [2.777, 0.052, 23.614], [8.029, 6.591, 23.247], [2.776, 2.493, 23.671], [4.526, 4.199, 18.068], [2.728, 6.717, 19.717], [1.029, 8.061, 21.849], [9.774, 5.303, 23.615], [2.78, 9.177, 22.146], [1.102, 8.731, 14.288], [5.749, 1.93, 15.319], [9.818, 4.158, 20.002], [2.01, 3.426, 15.432], [10.113, 0.239, 14.212], [7.467, 7.186, 13.073], [8.013, 8.095, 14.927], [8.068, 9.167, 18.153], [5.647, 7.322, 10.444], [4.855, 5.569, 15.481], [2.233, 8.956, 14.797], [1.019, 1.724, 18.04], [1.244, 4.133, 14.937], [3.704, 5.452, 15.372], [6.149, 2.759, 16.043], [6.006, 5.634, 15.572], [4.528, 1.738, 18.052], [0.711, 6.651, 15.136], [9.188, 5.947, 14.515], [10.004, 0.553, 11.308], [8.018, 4.152, 18.076], [8.945, 2.708, 15.206], [6.38, 8.3, 16.177]]}, "notes_on_the_results": {"known_limit": "Where our DFT code holds a lanthanide's 4f shell in the core, it uses pslibrary's PAW files with an added f projector. That projector was set by agreement with VASP, so a repeat in VASP isn't wholly independent. "}, "run_times": ["melt and quench of 2 cells with the learned potential PET-MAD, 64 runs (167 atoms): 2,157 to 5,094 s each on 4 vCPUs (AMD EPYC, Intel Xeon).", "r²SCAN relaxation in our DFT code, 122 runs (167 atoms): 182 to 1,385 s each on 16 vCPUs (AMD EPYC, Intel Xeon).", "HSE06 single point in our DFT code, 4 runs (167 atoms): 470 to 719 s each on 16 vCPUs (AMD EPYC).", "r²SCAN relaxation in our DFT code (167 atoms): 643 s on 16 vCPUs (AMD EPYC)."]}